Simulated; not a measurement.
{"formula": "La2MnIr4Ga3", "space_group": "P-4m2", "property": "Mössbauer parameters", "of": {"nucleus": "193Ir"}, "method": {"name": "r²SCAN", "program": "dft", "known_error": "These runs use the DFT code's usual PAW data, as the ground state did."}, "notes": ["The hyperfine field rests on the calculated magnetic order, leaves out its orbital and dipolar parts, which can be as large, and isn't given as a value. It has hardly been tested at this nucleus, and may be several times off.", "Spin–orbit coupling is left out, which can move the gradients at and beside Ir. In our tests it moved some heavy elements' by next to nothing, and Bi's in Bi₂Se₃ by over half.", "The gradients are those of the magnetic state, whose order, uneven filling of the orbitals or slight distortion can give a site a gradient or an asymmetry that the structure's symmetry forbids.", "The remaining notes are on the crystal's structure and ground state.", "r²SCAN can give a metal moments that are too large, or that the real one lacks, and can choose the wrong order."], "structure": {"cell": {"a": 4.282, "c": 10.321}, "sites": [["La", "2g", 0, 0.5, 0.2611], ["Mn", "1a", 0, 0, 0], ["Ir", "1c", 0.5, 0.5, 0.5], ["Ir", "1d", 0, 0, 0.5], ["Ir", "2g", 0, 0.5, 0.8674], ["Ga", "1b", 0.5, 0.5, 0], ["Ga", "2g", 0, 0.5, 0.6231]], "relaxed_in": "r²SCAN", "starting_structure": "a calculated one from the Alexandria database"}, "values": {"sites": {"Ir1": {"isomer_shift_mm_per_s": -0.02, "quadrupole_splitting_mm_per_s": 4.72, "Vzz_1e21_V_per_m2": 30.6, "asymmetry": 0, "Vzz_axis": "along c", "contact_hyperfine_field_T": null}, "Ir2": {"isomer_shift_mm_per_s": -0.01, "quadrupole_splitting_mm_per_s": 4.43, "Vzz_1e21_V_per_m2": 28.7, "asymmetry": 0, "Vzz_axis": "along c", "contact_hyperfine_field_T": null}, "Ir3": {"isomer_shift_mm_per_s": 1.33, "quadrupole_splitting_mm_per_s": -2.69, "Vzz_1e21_V_per_m2": -17.2, "asymmetry": 0.34, "Vzz_axis": "along c (towards a neighbouring Ga)", "contact_hyperfine_field_T": null}}, "mean_isomer_shift_mm_per_s": 0.66}, "ground_state": {"method": "r²SCAN", "program": "dft", "energy_above_hull_meV_per_atom": 0, "magnetic_order": "antiferromagnetic"}, "notes_on_the_results": {"notes": ["The parameters are for atoms at rest. Velocities are for the γ ray of 73 keV. The splitting has the sign of eQVzz, for the ground level's tabulated quadrupole moment Q of +751 mb (Stone, IAEA, INDC(NDS)-0833, 2021). A site's number counts its element's sites in the structure's order.", "At Ir1 the calculation gives a contact hyperfine field of zero.", "At Ir2 the calculation gives a contact hyperfine field of size 28.1 T.", "At Ir3 the calculation gives a contact hyperfine field of zero.", "By Löwdin's projections in the DFT code, Ir1's d orbitals hold 8.10 electrons, and dxy + dx²−y² − (dxz + dyz)/2 − dz² is −0.16, with z along the axis of Vzz; Ir2's d orbitals hold 8.09 electrons, and dxy + dx²−y² − (dxz + dyz)/2 − dz² is −0.16, with z along the axis of Vzz; Ir3's d orbitals hold 8.22 electrons, and dxy + dx²−y² − (dxz + dyz)/2 − dz² is +0.06, with z along the axis of Vzz. These counts move charge from anions to cations, so they compare only between sites with like neighbours, and to about 0.03 electron. A positive imbalance makes Vzz more positive, but uneven p orbitals, which aren't counted, often outweigh it.", "The isomer shift is against Ir metal, from the density at the nucleus by a straight line that is fitted to the measured shifts of 7 sites. So few sites make the known error itself unsure, and five of them are complex ions, which we calculated in salts of our own choice."]}, "run_times": {"this_property": ["r²SCAN single point with electric field gradients (20 atoms, 512 k-points, spin-polarised): 2.3 min on 16 vCPUs (Intel Xeon).", "r²SCAN single point with electric field gradients on a coarser k-mesh as a check (20 atoms, 256 k-points, spin-polarised): 9.0 min on 4 vCPUs (Intel Xeon).", "r²SCAN single point (20 atoms, 288 k-points, spin-polarised): 1.9 min on 16 vCPUs (AMD EPYC).", "Together these used 1.7 vCPU-hours."]}}